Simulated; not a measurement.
{"fragment": "N2H4", "formula": "H4N2", "face": "Rh(211)", "about": "Part of a network of reactions for the thermal atomic layer deposition of Rh on itself. The slab was cut from the crystal at rev-vdW-DF2's lattice (a = 3.811 Å), and is 8.4 Å thick, with its lowest 50% of atoms held. It has (111) terraces three atoms wide, between (100) steps. In rev-vdW-DF2's tests of this slab with Cl, CO and an adatom, a finer k-mesh than the energies' moved an energy of adsorption by up to 0.02 eV (1.3%), a wider cell (where the site was the same) by 0.006 eV (0.4%), and more held layers by 0.03 eV (1.7%), where the percentages are of those energies' mean size. The clean slab has no moment in rev-vdW-DF2, but r²SCAN+rVV10 has a magnetic state that is 2 meV an atom lower, which isn't used.", "method": "Plane-wave PAW DFT. rev-vdW-DF2 made the structures and vibrations, from starts that learned potentials proposed, and r²SCAN+rVV10, optB88-vdW and RPBE are single points on those structures. optB88-vdW is close kin to rev-vdW-DF2, so their agreement shows little, and RPBE has no dispersion, so it binds large fragments too weakly. A star marks what is adsorbed. Each fragment is alone in its cell on a clean face, where a film that grows is crowded and rough. Energies are electronic, with no zero-point energy unless they say so. The slab is Rh72, with its lowest 36 atoms held, in a cell of 1.07 nm² by 25 Å, with a dipole correction. Its k-mesh is 2×2 shifted for structures and 3×3 for energies, which are extrapolated from a Gaussian smearing of 0.2 eV. Each energy had a search for lower electronic states. rev-vdW-DF2's also tested for a magnet, and the other methods have spin only where it found one. Free molecules and solids were relaxed in rev-vdW-DF2 too, in cells and meshes of their own, and each method has one cutoff for them and the slab. Atoms count as bonded within 1.22 times the sum of their covalent radii plus 0.1 Å, and hollows of different stacking aren't told apart. Wavenumbers are with the slab held still, so by the reduced mass the stretch of a bond to one of its atoms is too low, by up to about half where that atom is much the lighter.", "search": "The learned potential PET-MAD relaxed 40 starts, which were made by docking it at random sites. It then tried 16 changes to the lowest. Another learned potential relaxed 96 more starts. DFT relaxed 5 of the proposed structures.", "known_errors": ["Against 9 binding energies of H, O and small molecules on Ru, Rh and Ir, derived from measurements, the mean absolute error was 0.33 eV (29% of the mean size) in rev-vdW-DF2, 0.49 (43%) in r²SCAN+rVV10, 0.33 (29%) in optB88-vdW and 0.29 (25%) in RPBE. In rev-vdW-DF2, all of them were too strong. RPBE's error is mostly that of NH₃ and two alkanes, which it binds too weakly or not at all. In rev-vdW-DF2, 7 differences between them of over 0.2 eV (0.61 on average) were 25% off, and 100% had the right sign. So rev-vdW-DF2 missed our pass mark (0.2 eV and 25%, with differences under 50% off and 85% right in sign). Trends between faces are barely tested. No measured case had a halogen, a precursor or a large ligand, or was on Mo or a compound.", "A random 75 early fragments were searched again, about three times as hard and from another seed. In rev-vdW-DF2 that found a state over 0.1 eV lower (3% of a mean formation energy) in 6 of them, by at most 0.8 eV. The larger ones among them had had about 50 to 65 starts on PET-MAD, where later ones have 112."], "adsorption_energy_eV": {"reaction": "N2H4(g) → N2H4*", "rev-vdW-DF2": -1.78, "r²SCAN+rVV10": -1.97, "optB88-vdW": -1.76, "RPBE": -0.93, "range": "1.04 eV, 65% of their mean size (0.21 eV without RPBE)", "signs": "agree"}, "formation_energy_eV": {"reaction": "2 NH3(g) → N2H4* + H2(g)", "rev-vdW-DF2": 0.11, "r²SCAN+rVV10": 0.08, "optB88-vdW": 0.13, "RPBE": 1.08, "range": "1.00 eV, 286% of their mean size (0.05 eV without RPBE)", "signs": "agree"}, "desorption": {"about": "Whole, by detailed balance with an ideal gas, assuming that every collision sticks with no barrier, on 15 sites a nm². It may react sooner. The adsorbate's atoms vibrate harmonically on a rigid slab, with imaginary modes and those under 50 cm⁻¹ raised to that, which understates the entropy of what is loosely bound.", "°C": [200, 300, 400], "rev-vdW-DF2_zero_point_change_on_adsorbing_eV": 0.08, "free_energy_of_adsorption_at_10_Pa_eV": {"rev-vdW-DF2": [-0.51, -0.26, -0.01], "r²SCAN+rVV10": [-0.7, -0.45, -0.2], "optB88-vdW": [-0.49, -0.23, 0.01], "RPBE": [0.34, 0.59, 0.84]}, "log10_rate_constant_per_s": {"rev-vdW-DF2": [-1.3, 1.8, 4.0], "r²SCAN+rVV10": [-3.3, 0.2, 2.6], "optB88-vdW": [-1.0, 2.1, 4.2], "RPBE": [7.8, 9.3, 10.4], "range": [11.1, 9.1, 7.8], "range_without_RPBE": [2.3, 1.9, 1.6]}}, "in_rev-vdW-DF2": {"bonded": "N to 1 Rh (×2)", "bonds_to_the_slab_Å": {"N1–Rh(s)": [2.16], "N4–Rh(s)": [2.15]}, "own_bonds_Å": {"N1–H2": 1.03, "N1–H3": 1.04, "N1–N4": 1.46, "N4–H5": 1.03, "N4–H6": 1.02}, "bader_charge_e": 0.24, "bader_charges_e": {"N1": -0.67, "H2": 0.38, "H3": 0.41, "N4": -0.66, "H5": 0.39, "H6": 0.4}, "work_function_eV": {"clean": 5.15, "with_it": 3.75}, "d_band_centre_of_the_bonded_atoms_when_clean_eV": -1.6, "largest_move_of_a_slab_atom_Å": 0.08, "wavenumbers_cm-1": "49 144 164 303 365 507 566 872 1032 1060 1158 1326 1547 1564 3135 3302 3326 3419", "poses_and_their_eV_above_it_on_the_structures_mesh": [["N to 1 Rh (×2)", 0.0], ["N to 1 Rh", 0.36]], "structure_Å": "N1 0.00 0.00 1.73; H2 0.45 -0.28 2.61; H3 0.56 0.75 1.28; N4 -1.34 0.54 1.95; H5 -1.30 1.49 2.34; H6 -1.83 -0.08 2.60; Rh(s) -0.15 -1.35 0.05; Rh(s) -2.30 0.40 0.04"}, "run_times": ["a search for a fragment's poses with the learned potential PET-MAD (78 atoms): 161 s on 16 vCPUs (AMD EPYC).", "relaxations with a learned potential, and not DFT (78 atoms): 14 s on one shared H100.", "rev-vdW-DF2 relaxation of a slab, 6 runs (72 to 78 atoms): 34 to 180 s each on 16 vCPUs (AMD EPYC).", "rev-vdW-DF2 single point on a slab, with a search for lower electronic states, 3 runs (72 to 78 atoms): 25 to 471 s each on 16 vCPUs (AMD EPYC).", "r²SCAN+rVV10 single point on a slab, with a search for lower electronic states, 2 runs (72 to 78 atoms): 122 to 155 s each on 16 vCPUs (AMD EPYC).", "optB88-vdW single point on a slab, with a search for lower electronic states, 2 runs (72 to 78 atoms): 38 to 116 s each on 16 vCPUs (AMD EPYC, Intel Xeon).", "RPBE single point on a slab, with a search for lower electronic states, 2 runs (72 to 78 atoms): 29 to 43 s each on 16 vCPUs (AMD EPYC).", "rev-vdW-DF2 force constants of an adsorbate by finite differences in the DFT code (78 atoms): 630 s on 16 vCPUs (Intel Xeon)."]}